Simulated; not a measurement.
{"formula": "Sr2PtAu3", "space_group": "Pmm2", "property": "Bader charges", "method": {"name": "r²SCAN, with Bader's analysis of the density", "program": "our DFT code", "known_error": "In our tests on over 100 crystals, our DFT code's and VASP's mean charges of an element differed by 0.01 e in the median, and by about 0.3 e at most, in perchlorates, where our DFT code's match a calculation with all the electrons."}, "notes": ["A Bader charge is not an oxidation state: in a salt it's usually smaller, and in an alloy it also counts how the atoms share the space.", "Our own script averages the atoms' charges, and gives any maximum of the density on a bond between two like atoms of a non-metal or metalloid to those atoms.", "Electrons between the atoms, as in an electride, count as an atom's unless the density has a maximum there.", "The values leave out spin–orbit coupling."], "structure": {"cell": {"a": 3.991, "b": 4.641, "c": 8.119}, "sites": [["Sr", "1a", 0, 0, 0], ["Sr", "1b", 0, 0.5, 0.4743], ["Pt", "1c", 0.5, 0, 0.3174], ["Au", "1c", 0.5, 0, 0.6447], ["Au", "1d", 0.5, 0.5, 0.1565], ["Au", "1d", 0.5, 0.5, 0.8209]], "relaxed_in": "r²SCAN", "starting_structure": "a calculated one from the Alexandria database"}, "values": {"mean_charges_e": {"Sr": 1.47, "Pt": -0.91, "Au": -0.68}, "mean_basin_volumes_Å3": {"Sr": 18.6, "Pt": 28.0, "Au": 28.4}}, "ground_state": {"method": "r²SCAN", "program": "our DFT code", "energy_above_hull_meV_per_atom": 63, "magnetic_order": "none"}, "run_times": {"this_property": ["Our DFT code, r²SCAN single point with Bader charges (6 atoms, 576 k-points): 66 s on 4 vCPUs (Intel Xeon)."]}}